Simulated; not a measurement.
{"formula": "Y2CoIr3Ge4", "space_group": "P-4m2", "property": "orbital make-up of the electronic states", "method": {"name": "r²SCAN, with Löwdin's projections of the states", "program": "our DFT code", "known_error": "In our tests on 61 crystals, our DFT code and VASP agreed within 0.05 eV on a centre and 1 point on a share nine times in ten, but another choice of orbitals often changes a share by 10 to 60% of itself, and typically moves a centre by 0.1 eV, or by 0.3 for an early metal's d and 0.7 for a metal's p."}, "notes": ["Our DFT code projects the states on free atoms' orbitals, made orthogonal by Löwdin's method, and our own script averages over energy, so counts and shares are approximate.", "A shell's centre is the mean energy of the middle 80% of its filled states, over all its element's atoms, and its marks are the means around their 10% and 90% points. Its count includes its share of the bonds, so a formally empty shell has one too.", "Energies are from the Fermi level, and states are counted down to −12 eV, or −17 for Y 4d, Ge 4s and Ge 4p. A shell may have gaps between its marks, so its centre is a mean and needn't be a level. Weight in a distant band can pull a mark far out, and the centre too.", "Densities of states are of both spins, and are converged to about 5%, except beside narrow peaks and in dips. Those at the Fermi level are averaged over about 0.1 eV, so beside a steep edge they take in its tail.", "The rest of the states lies in shells that aren't named, such as most elements' outer s, or in no orbital, as between the atoms. Most metals' empty p shells aren't projected on, so their neighbours' counts and shares take in part of that weight.", "The d shell of Y is wide enough to take in part of the neighbours' states, so its weight in the filled states and at the Fermi level can be too high.", "These states are calculated without spin–orbit coupling, which would split Ir 5d.", "The remaining notes are on the crystal's structure and ground state.", "r²SCAN puts the magnetic metals Cr, Fe and Co too low in energy beside many of their compounds, so one that has been made can seem unstable, most of all where that element is among its competing phases."], "caution": "The crystal's structure or ground state is in some doubt; see the notes after the results.", "values": {"filled_shells": {"Y 4d": {"electrons_per_atom": 2.0, "centre_eV": -2.75, "lower_mark_eV": -8.1, "upper_mark_eV": -0.3}, "Co 3d": {"electrons_per_atom": 7.9, "centre_eV": -1.71, "lower_mark_eV": -3.5, "upper_mark_eV": -0.6}, "Ir 5d": {"electrons_per_atom": 8.1, "centre_eV": -3.16, "lower_mark_eV": -5.5, "upper_mark_eV": -1.2}, "Ge 4s": {"electrons_per_atom": 1.4, "centre_eV": -9.59, "lower_mark_eV": -11.4, "upper_mark_eV": -4.5}, "Ge 4p": {"electrons_per_atom": 2.9, "centre_eV": -4.04, "lower_mark_eV": -6.8, "upper_mark_eV": -0.9}}, "states_at_the_fermi_level_per_eV_per_atom": 0.54, "mean_states_per_eV_per_atom_in_ranges_from_the_fermi_level": {"−1.5 to 0 eV": 0.69, "−0.3 to 0 eV": 0.65, "0 to 0.3 eV": 0.43, "0 to 1.5 eV": 0.44}, "shares_at_the_fermi_level_percent": {"Ir 5d": 27, "Ge 4p": 25, "Y 4d": 25, "Co 3d": 15, "Ge 4s": 2, "the rest": 6}, "states_at_the_fermi_level_per_eV_per_atom_of_its_element": {"Y 4d": 0.67, "Co 3d": 0.81, "Ir 5d": 0.49, "Ge 4s": 0.033, "Ge 4p": 0.34}}, "structure": {"cell": {"a": 4.15, "c": 10.102}, "sites": [["Y", "2g", 0, 0.5, 0.2483], ["Co", "1a", 0, 0, 0], ["Ir", "1b", 0.5, 0.5, 0], ["Ir", "2g", 0, 0.5, 0.6323], ["Ge", "1c", 0.5, 0.5, 0.5], ["Ge", "1d", 0, 0, 0.5], ["Ge", "2g", 0, 0.5, 0.8723]], "relaxed_in": "r²SCAN", "starting_structure": "a calculated one from the Alexandria database"}, "ground_state": {"method": "r²SCAN", "program": "our DFT code", "energy_above_hull_meV_per_atom": 53, "magnetic_order": "antiferromagnetic"}, "notes_on_the_results": {"notes": ["Within 1.5 eV of the Fermi level the density of states, per eV and atom and averaged over about 0.1 eV, is highest (0.89) at −1.00 eV. Within 1.5 eV of the Fermi level it is lowest (0.32) at the upper end of that range.", "The remaining notes are on the crystal's structure and ground state.", "Only some starts reach its moments, and DFT often gives such a metal moments that the real one lacks, so this one's may not be real."]}, "run_times": {"this_property": ["Our DFT code, r²SCAN single point with density of states (40 atoms, 225 k-points, 1,024-point k-mesh for the density of states, spin-polarised): 20 min on 16 vCPUs (AMD EPYC)."]}}